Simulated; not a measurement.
{"material": "Pt₃Sn(111) on CoSi(001) (FeSi structure)", "family": "metal films on ceramics with which they would react", "design": {"metal": "Pt3Sn(111)", "substrate": "CoSi(001)"}, "interface": "Pt₃Sn(111) on CoSi(001) (FeSi structure)", "metal_structure": "L1₂", "model": "A clean film on a clean face, at 0 K. It is strained to a common cell with at least six of its atoms to a layer, and never to a smaller one or a multiple of that, even where the two lattices match, so it usually meets the face at many different sites. The work of adhesion is the work to part them, or twice the metal's surface energy if that is less. The contact angle follows from it by the Young–Dupré equation.", "method": "r²SCAN+rVV10 with PAW at 450 eV, in the DFT code. The learned potential PET-MAD searched for the face's reconstruction and the film's placing, and DFT relaxed the lowest that it found, with the ceramic's lower half held and the film's outer layers rigid. There is no dipole correction. Each material's crystal and surface energy, and an insulator's band edges, were calculated once beforehand, and aren't among this design's timed runs.", "check_against_measurements": {"summary": "This method failed its check. On 45 pairs that would react, changes in the work of adhesion were 1.3 J/m² from those of liquid drops, mostly read at second hand, where 0.45 was allowed and predicting none gives 0.94. Under half of the large changes had the right sign. The drops' works were divided by 0.78, for temperature. A real drop lies on the products of its reaction, while this film lies on the unreacted crystal. The angle was not scored, and the height and any barrier are unchecked.", "properties": {}}, "warnings": ["To fit the cell, the film is strained by over 7% in one direction, far more than a thick film would hold. The work to part is that strained film's, while the metal's surface energy, which sets the contact angle and caps the work of adhesion, is the unstrained one.", "The film is perfectly ordered, and none of its elements is let gather at a face. Its contact angle is only formal."], "work_of_adhesion_J_per_m2": 3.15, "work_to_part_J_per_m2": 3.15, "work_to_part_before_sides_relax_J_per_m2": 3.87, "work_to_part_by_PET_MAD_J_per_m2": 2.49, "given_back_as_sides_relax_J_per_m2": {"film": 0.64, "ceramic": 0.08}, "contact_angle_degrees": 32, "metal_surface_energy_J_per_m2": 1.71, "ceramic_surface_energy_mean_of_both_faces_J_per_m2": 2.4, "first_layer_above_highest_ceramic_atom_angstrom": 1.95, "first_layer_to_nearest_ceramic_atom": {"Pt–Co": {"least_angstrom": 2.45, "mean_angstrom": 2.66, "film_atoms": 12, "film_atoms_near_the_least": 11, "near_means_within_angstrom": 0.35}, "Pt–Si": {"least_angstrom": 2.35, "mean_angstrom": 2.5, "film_atoms": 12, "film_atoms_near_the_least": 10, "near_means_within_angstrom": 0.35}, "Sn–Co": {"least_angstrom": 2.49, "mean_angstrom": 2.69, "film_atoms": 4, "film_atoms_near_the_least": 3, "near_means_within_angstrom": 0.35}, "Sn–Si": {"least_angstrom": 2.72, "mean_angstrom": 2.98, "film_atoms": 4, "film_atoms_near_the_least": 2, "near_means_within_angstrom": 0.35}}, "in_the_top_angstrom_of_a_cell_of_the_bare_face": "2 Si and 2 Co", "area_angstrom2": 114.9, "film_principal_strains": [0.0913, -0.0549], "angle_as_laid_between_film_shortest_in_plane_bond_and_face_shortest_repeat_degrees": 11.3, "k_mesh": [4, 2, 1], "crystals": ["CoSi is indexed in P213, with a = 4.376 Å, as DFT relaxed it. It started from the Crystallography Open Database's entry 1010036, which PET-MAD relaxed first.", "Pt₃Sn is indexed in Pm-3m, with a = 4.010 Å, as DFT relaxed it. It started from the Crystallography Open Database's entry 1523555, which PET-MAD relaxed first."], "structure_relaxed_by_PET_MAD": {"cell_angstrom": [[4.376, 4.376, 0.0], [-13.127, 13.127, 0.0], [0.0, 0.0, 27.379]], "elements": ["Co", "Co", "Co", "Co", "Co", "Co", "Si", "Si", "Si", "Si", "Si", "Si", "Si", "Si", "Si", "Si", "Si", "Si", "Co", "Co", "Co", "Co", "Co", "Co", "Co", "Co", "Co", "Co", "Co", "Co", "Si", "Si", "Si", "Si", "Si", "Si", "Si", "Si", "Si", "Si", "Si", "Si", "Co", "Co", "Co", "Co", "Co", "Co", "Co", "Co", "Co", "Co", "Co", "Co", "Si", "Si", "Si", "Si", "Si", "Si", "Si", "Si", "Si", "Si", "Si", "Si", "Co", "Co", "Co", "Co", "Co", "Co", "Co", "Co", "Co", "Co", "Co", "Co", "Si", "Si", "Si", "Si", "Si", "Si", "Si", "Si", "Si", "Si", "Si", "Si", "Co", "Co", "Co", "Co", "Co", "Co", "Pt", "Pt", "Pt", "Pt", "Pt", "Pt", "Pt", "Pt", "Pt", "Pt", "Pt", "Pt", "Sn", "Sn", "Sn", "Sn", "Pt", "Pt", "Pt", "Pt", "Pt", "Pt", "Pt", "Pt", "Pt", "Pt", "Pt", "Pt", "Sn", "Sn", "Sn", "Sn", "Pt", "Pt", "Pt", "Pt", "Pt", "Pt", "Pt", "Pt", "Pt", "Pt", "Pt", "Pt", "Sn", "Sn", "Sn", "Sn", "Pt", "Pt", "Pt", "Pt", "Pt", "Pt", "Pt", "Pt", "Pt", "Pt", "Pt", "Pt", "Sn", "Sn", "Sn", "Sn"], "positions_angstrom": [[-4.87, 11.359, 5.547], [-9.245, 11.359, 5.547], [-0.494, 6.984, 5.547], [-4.87, 6.984, 5.547], [-9.245, 15.735, 5.547], [-0.494, 2.608, 5.547], [-7.066, 10.552, 5.5], [-7.066, 14.927, 5.5], [-2.69, 6.176, 5.5], [-2.69, 10.552, 5.5], [1.685, 1.8, 5.5], [1.685, 6.176, 5.5], [-4.805, 9.167, 6.126], [-4.805, 13.543, 6.126], [-0.43, 4.792, 6.126], [-0.43, 9.167, 6.126], [-9.181, 13.543, 6.126], [3.946, 4.792, 6.126], [-7.03, 12.703, 6.346], [-11.406, 12.703, 6.346], [-2.654, 8.328, 6.346], [-7.03, 8.328, 6.346], [1.721, 3.952, 6.346], [-2.654, 3.952, 6.346], [-6.125, 10.467, 7.622], [-6.125, 14.842, 7.622], [-1.749, 6.091, 7.622], [-1.749, 10.467, 7.622], [-10.5, 14.842, 7.622], [2.627, 6.091, 7.622], [-8.351, 11.342, 7.635], [-8.351, 15.718, 7.635], [-3.975, 6.967, 7.635], [-3.975, 11.342, 7.635], [0.401, 2.591, 7.635], [0.401, 6.967, 7.635], [-6.154, 12.717, 8.458], [-10.529, 12.717, 8.458], [-1.778, 8.342, 8.458], [-6.154, 8.342, 8.458], [2.598, 3.966, 8.458], [-1.778, 3.966, 8.458], [-8.296, 9.207, 8.503], [-8.296, 13.583, 8.503], [-3.92, 4.831, 8.503], [-3.92, 9.207, 8.503], [0.456, 0.456, 8.503], [0.456, 4.831, 8.503], [-4.843, 11.389, 9.765], [-9.22, 11.395, 9.774], [-0.445, 7.038, 9.758], [-4.839, 7.027, 9.759], [-9.23, 15.767, 9.772], [-0.459, 2.645, 9.76], [-6.978, 10.505, 9.843], [-6.989, 14.884, 9.848], [-2.594, 6.157, 9.821], [-2.607, 10.522, 9.823], [1.754, 1.762, 9.855], [1.798, 6.129, 9.835], [-4.771, 9.144, 10.664], [-9.175, 9.141, 10.648], [-0.386, 4.785, 10.626], [-4.761, 4.782, 10.648], [-9.163, 13.525, 10.665], [-0.406, 0.394, 10.688], [-7.025, 12.623, 10.699], [-11.411, 12.631, 10.696], [-2.629, 8.287, 10.673], [-7.029, 8.265, 10.688], [1.728, 3.882, 10.712], [-2.606, 3.904, 10.669], [-6.086, 10.452, 11.959], [-10.486, 10.469, 11.942], [-1.698, 6.156, 11.886], [-6.098, 6.133, 11.912], [-10.517, 14.828, 11.967], [-1.692, 1.764, 11.966], [-8.317, 11.322, 12.085], [-8.383, 15.718, 12.084], [-3.949, 6.966, 12.037], [-3.992, 11.318, 12.076], [0.415, 2.6, 12.274], [0.482, 6.998, 12.025], [-6.115, 12.675, 12.886], [-10.471, 12.676, 12.828], [-1.682, 8.46, 12.819], [-6.063, 8.286, 12.834], [2.587, 3.896, 12.91], [-1.635, 4.035, 12.786], [-8.282, 9.161, 12.772], [-8.29, 13.599, 12.812], [-3.848, 4.854, 12.774], [-3.872, 9.084, 12.841], [-12.741, 13.462, 12.881], [0.506, 4.875, 12.738], [-4.443, 15.911, 14.447], [-16.173, 24.26, 14.268], [-11.001, 22.359, 14.94], [-9.742, 17.202, 15.144], [-7.063, 16.742, 14.958], [-19.122, 24.325, 14.796], [-13.733, 23.063, 14.973], [-12.58, 17.714, 15.221], [-6.475, 14.014, 14.852], [-14.099, 26.095, 15.073], [-13.542, 20.215, 14.278], [-7.316, 19.593, 14.507], [-9.153, 14.422, 15.039], [-16.853, 26.604, 15.28], [-16.065, 20.733, 15.129], [-10.678, 19.683, 14.973], [-7.698, 15.051, 17.29], [-15.292, 27.065, 17.371], [-14.268, 21.405, 17.146], [-8.855, 20.3, 17.186], [-10.468, 15.438, 17.25], [-5.007, 14.411, 17.341], [-16.93, 22.075, 17.35], [-11.546, 20.898, 17.303], [-5.254, 17.128, 17.154], [-17.431, 24.755, 17.156], [-12.067, 23.613, 17.336], [-10.924, 18.166, 17.428], [-8.055, 17.766, 17.291], [-6.994, 12.301, 17.149], [-14.783, 24.228, 17.22], [-13.704, 18.779, 17.312], [-6.648, 18.288, 19.564], [-18.681, 25.946, 19.564], [-13.211, 24.852, 19.564], [-12.117, 19.382, 19.564], [-8.288, 13.366, 19.564], [-15.946, 25.399, 19.564], [-14.852, 19.929, 19.564], [-9.382, 18.835, 19.564], [-8.835, 16.1, 19.564], [-16.493, 28.134, 19.564], [-15.399, 22.664, 19.564], [-9.929, 21.57, 19.564], [-6.1, 15.554, 19.564], [-18.134, 23.211, 19.564], [-12.664, 22.117, 19.564], [-11.57, 16.648, 19.564], [-4.46, 16.1, 21.879], [-16.493, 23.758, 21.879], [-11.023, 22.664, 21.879], [-9.929, 17.194, 21.879], [-7.194, 16.647, 21.879], [-19.228, 24.305, 21.879], [-13.758, 23.211, 21.879], [-12.664, 17.741, 21.879], [-6.648, 13.913, 21.879], [-14.305, 25.946, 21.879], [-13.211, 20.476, 21.879], [-7.741, 19.382, 21.879], [-9.382, 14.46, 21.879], [-17.04, 26.493, 21.879], [-15.946, 21.023, 21.879], [-10.476, 19.929, 21.879]]}, "structure_relaxed_by_DFT": {"cell_angstrom": [[4.376, 4.376, 0.0], [-13.127, 13.127, 0.0], [0.0, 0.0, 27.379]], "elements": ["Co", "Co", "Co", "Co", "Co", "Co", "Si", "Si", "Si", "Si", "Si", "Si", "Si", "Si", "Si", "Si", "Si", "Si", "Co", "Co", "Co", "Co", "Co", "Co", "Co", "Co", "Co", "Co", "Co", "Co", "Si", "Si", "Si", "Si", "Si", "Si", "Si", "Si", "Si", "Si", "Si", "Si", "Co", "Co", "Co", "Co", "Co", "Co", "Co", "Co", "Co", "Co", "Co", "Co", "Si", "Si", "Si", "Si", "Si", "Si", "Si", "Si", "Si", "Si", "Si", "Si", "Co", "Co", "Co", "Co", "Co", "Co", "Co", "Co", "Co", "Co", "Co", "Co", "Si", "Si", "Si", "Si", "Si", "Si", "Si", "Si", "Si", "Si", "Si", "Si", "Co", "Co", "Co", "Co", "Co", "Co", "Pt", "Pt", "Pt", "Pt", "Pt", "Pt", "Pt", "Pt", "Pt", "Pt", "Pt", "Pt", "Sn", "Sn", "Sn", "Sn", "Pt", "Pt", "Pt", "Pt", "Pt", "Pt", "Pt", "Pt", "Pt", "Pt", "Pt", "Pt", "Sn", "Sn", "Sn", "Sn", "Pt", "Pt", "Pt", "Pt", "Pt", "Pt", "Pt", "Pt", "Pt", "Pt", "Pt", "Pt", "Sn", "Sn", "Sn", "Sn", "Pt", "Pt", "Pt", "Pt", "Pt", "Pt", "Pt", "Pt", "Pt", "Pt", "Pt", "Pt", "Sn", "Sn", "Sn", "Sn"], "positions_angstrom": [[-4.87, 11.359, 5.547], [-9.245, 11.359, 5.547], [-0.494, 6.984, 5.547], [-4.87, 6.984, 5.547], [-9.245, 15.735, 5.547], [-0.494, 2.608, 5.547], [-7.066, 10.552, 5.5], [-7.066, 14.927, 5.5], [-2.69, 6.176, 5.5], [-2.69, 10.552, 5.5], [1.685, 1.8, 5.5], [1.685, 6.176, 5.5], [-4.805, 9.167, 6.126], [-4.805, 13.543, 6.126], [-0.43, 4.792, 6.126], [-0.43, 9.167, 6.126], [-9.181, 13.543, 6.126], [3.946, 4.792, 6.126], [-7.03, 12.703, 6.346], [-11.406, 12.703, 6.346], [-2.654, 8.328, 6.346], [-7.03, 8.328, 6.346], [1.721, 3.952, 6.346], [-2.654, 3.952, 6.346], [-6.125, 10.467, 7.622], [-6.125, 14.842, 7.622], [-1.749, 6.091, 7.622], [-1.749, 10.467, 7.622], [-10.5, 14.842, 7.622], [2.627, 6.091, 7.622], [-8.351, 11.342, 7.635], [-8.351, 15.718, 7.635], [-3.975, 6.967, 7.635], [-3.975, 11.342, 7.635], [0.401, 2.591, 7.635], [0.401, 6.967, 7.635], [-6.154, 12.717, 8.458], [-10.529, 12.717, 8.458], [-1.778, 8.342, 8.458], [-6.154, 8.342, 8.458], [2.598, 3.966, 8.458], [-1.778, 3.966, 8.458], [-8.296, 9.207, 8.503], [-8.296, 13.583, 8.503], [-3.92, 4.831, 8.503], [-3.92, 9.207, 8.503], [0.456, 0.456, 8.503], [0.456, 4.831, 8.503], [-4.844, 11.382, 9.784], [-9.221, 11.389, 9.79], [-0.441, 7.033, 9.783], [-4.834, 7.019, 9.776], [-9.234, 15.76, 9.783], [-0.449, 2.646, 9.786], [-6.985, 10.51, 9.85], [-6.995, 14.888, 9.841], [-2.595, 6.157, 9.829], [-2.606, 10.523, 9.831], [1.756, 1.762, 9.858], [1.797, 6.14, 9.835], [-4.774, 9.139, 10.662], [-9.181, 9.14, 10.644], [-0.394, 4.792, 10.63], [-4.758, 4.785, 10.652], [-9.167, 13.52, 10.666], [-0.398, 0.39, 10.684], [-7.026, 12.631, 10.71], [-11.408, 12.64, 10.689], [-2.623, 8.293, 10.681], [-7.026, 8.27, 10.689], [1.735, 3.903, 10.704], [-2.604, 3.914, 10.678], [-6.081, 10.447, 11.972], [-10.496, 10.476, 11.932], [-1.705, 6.146, 11.918], [-6.088, 6.135, 11.939], [-10.517, 14.838, 11.98], [-1.69, 1.744, 11.975], [-8.327, 11.317, 12.109], [-8.379, 15.709, 12.061], [-3.949, 6.954, 12.026], [-3.994, 11.304, 12.062], [0.428, 2.588, 12.219], [0.478, 6.983, 12.017], [-6.099, 12.679, 12.847], [-10.449, 12.657, 12.811], [-1.673, 8.436, 12.786], [-6.075, 8.278, 12.814], [2.621, 3.893, 12.86], [-1.618, 3.999, 12.779], [-8.275, 9.15, 12.759], [-8.286, 13.59, 12.797], [-3.854, 4.841, 12.8], [-3.873, 9.057, 12.86], [-12.709, 13.458, 12.889], [0.532, 4.857, 12.742], [-4.393, 15.949, 14.518], [-16.18, 24.238, 14.248], [-10.996, 22.386, 14.905], [-9.757, 17.179, 15.082], [-7.049, 16.781, 14.94], [-19.086, 24.366, 14.749], [-13.722, 23.115, 14.96], [-12.576, 17.748, 15.184], [-6.464, 14.082, 14.763], [-14.124, 26.126, 15.037], [-13.511, 20.245, 14.285], [-7.352, 19.599, 14.475], [-9.169, 14.437, 14.982], [-16.855, 26.59, 15.242], [-16.086, 20.76, 15.046], [-10.624, 19.692, 14.955], [-7.68, 15.051, 17.217], [-15.274, 27.089, 17.318], [-14.273, 21.357, 17.047], [-8.853, 20.294, 17.094], [-10.47, 15.44, 17.189], [-4.991, 14.428, 17.274], [-16.913, 22.098, 17.274], [-11.546, 20.92, 17.247], [-5.256, 17.127, 17.107], [-17.459, 24.76, 17.122], [-12.093, 23.623, 17.246], [-10.913, 18.185, 17.358], [-8.087, 17.759, 17.266], [-7.004, 12.323, 17.074], [-14.82, 24.219, 17.192], [-13.716, 18.762, 17.282], [-6.635, 18.296, 19.488], [-18.668, 25.954, 19.488], [-13.199, 24.86, 19.488], [-12.105, 19.39, 19.488], [-8.276, 13.373, 19.488], [-15.933, 25.406, 19.488], [-14.84, 19.937, 19.488], [-9.37, 18.843, 19.488], [-8.823, 16.108, 19.488], [-16.48, 28.141, 19.488], [-15.386, 22.672, 19.488], [-9.917, 21.578, 19.488], [-6.088, 15.561, 19.488], [-18.121, 23.219, 19.488], [-12.652, 22.125, 19.488], [-11.558, 16.655, 19.488], [-4.447, 16.108, 21.803], [-16.48, 23.766, 21.803], [-11.011, 22.672, 21.803], [-9.917, 17.202, 21.803], [-7.182, 16.655, 21.803], [-19.215, 24.312, 21.803], [-13.746, 23.219, 21.803], [-12.652, 17.749, 21.803], [-6.635, 13.92, 21.803], [-14.293, 25.953, 21.803], [-13.199, 20.484, 21.803], [-7.729, 19.39, 21.803], [-9.37, 14.467, 21.803], [-17.027, 26.5, 21.803], [-15.933, 21.031, 21.803], [-10.464, 19.937, 21.803]]}, "notes_on_the_results": {"warnings": ["By PET-MAD's energies of known phases, these two would react, by 0.10 eV an atom. This is their contact before any new phase has grown."]}, "run_times": ["search of a film's placings with PET-MAD (160 atoms): 181 s on 16 vCPUs (AMD EPYC).", "r²SCAN+rVV10 relaxation of a slab, 5 runs (64 to 160 atoms): 109 to 2,269 s each on 16 vCPUs (Intel Xeon)."]}